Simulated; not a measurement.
{"formula": "NbMn2Pt3", "space_group": "P4/mmm", "property": "orbital make-up of the electronic states", "method": {"name": "r²SCAN, with Löwdin's projections of the states", "program": "our DFT code", "known_error": "In our tests on 61 crystals, our DFT code and VASP agreed within 0.05 eV on a centre and 1 point on a share nine times in ten, but another choice of orbitals often changes a share by 10 to 60% of itself, and typically moves a centre by 0.1 eV, or by 0.3 for an early metal's d and 0.7 for a metal's p."}, "notes": ["Our DFT code projects the states on free atoms' orbitals, made orthogonal by Löwdin's method, and our own script averages over energy, so counts and shares are approximate.", "A shell's centre is the mean energy of the middle 80% of its filled states, over all its element's atoms, and its marks are the means around their 10% and 90% points. Its count includes its share of the bonds, so a formally empty shell has one too.", "Energies are from the Fermi level, and states are counted down to −12 eV, or −17 for Nb 4d. A shell may have gaps between its marks, so its centre is a mean and needn't be a level. Weight in a distant band can pull a mark far out, and the centre too.", "Densities of states are of both spins, and are converged to about 5%, except beside narrow peaks and in dips. Those at the Fermi level are averaged over about 0.1 eV, so beside a steep edge they take in its tail.", "The rest of the states lies in shells that aren't named, such as most elements' outer s, or in no orbital, as between the atoms. Most metals' empty p shells aren't projected on, so their neighbours' counts and shares take in part of that weight.", "These states are calculated without spin–orbit coupling, which would split Pt 5d.", "The remaining notes are on the crystal's structure and ground state.", "r²SCAN can give a metal moments that are too large, or that the real one lacks, and can choose the wrong order.", "r²SCAN's large moments on Mn made several metals' volumes over 5% too large in our tests."], "values": {"filled_shells": {"Nb 4d": {"electrons_per_atom": 4.2, "centre_eV": -2.67, "lower_mark_eV": -5.8, "upper_mark_eV": -0.4}, "Mn 3d": {"electrons_per_atom": 5.5, "centre_eV": -3.39, "lower_mark_eV": -5.5, "upper_mark_eV": -1.5}, "Pt 5d": {"electrons_per_atom": 9.0, "centre_eV": -3.87, "lower_mark_eV": -5.8, "upper_mark_eV": -1.7}}, "states_at_the_fermi_level_per_eV_per_atom": 0.24, "mean_states_per_eV_per_atom_in_ranges_from_the_fermi_level": {"−1.5 to 0 eV": 0.68, "−0.3 to 0 eV": 0.41, "0 to 0.3 eV": 0.24, "0 to 1.5 eV": 0.62}, "shares_at_the_fermi_level_percent": {"Nb 4d": 43, "Pt 5d": 28, "Mn 3d": 11, "the rest": 18}, "states_at_the_fermi_level_per_eV_per_atom_of_its_element": {"Nb 4d": 0.63, "Mn 3d": 0.082, "Pt 5d": 0.14}}, "structure": {"cell": {"a": 2.824, "c": 11.451}, "sites": [["Nb", "1a", 0, 0, 0], ["Mn", "2g", 0, 0, 0.3395], ["Pt", "1d", 0.5, 0.5, 0.5], ["Pt", "2h", 0.5, 0.5, 0.1745]], "relaxed_in": "r²SCAN", "starting_structure": "a calculated one from the Alexandria database"}, "ground_state": {"method": "r²SCAN", "program": "our DFT code", "energy_above_hull_meV_per_atom": 9, "magnetic_order": "antiferromagnetic"}, "notes_on_the_results": {"notes": ["Within 1.5 eV of the Fermi level the density of states, per eV and atom and averaged over about 0.1 eV, is highest (1.50) at +1.40 eV. Within 1.5 eV of the Fermi level it is lowest (0.22) at +0.10 eV."]}, "run_times": {"this_property": ["Our DFT code, r²SCAN single point with density of states (12 atoms, 243 k-points, 1,734-point k-mesh for the density of states, spin-polarised): 30 s on 16 vCPUs (AMD EPYC)."]}}